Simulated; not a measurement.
{"material": "AlN with Ca on 4.17% of the cation sites and Ta on 2.08% of the cation sites, stress-free", "series": ["AlN with 2 X on cation sites and 1 Ta on cation sites, in a cell of 48 formula units, stress-free: the element X changes", "AlN with 2 Ca on cation sites and 1 X on cation sites, in a cell of 48 formula units, stress-free: the element X changes", "AlN with 2n Ca on cation sites and n Ta on cation sites, in a cell of 48 formula units, stress-free: the number n changes"], "method": "Plane-wave PAW DFT in our DFT code, with static nuclei, in a neutral periodic cell of 48 formula units, Al45Ca2TaN48. Structures were searched with the learned potential PET-MAD, which also proposed the steps, and relaxed on r²SCAN+rVV10's forces at the k-point (¼, ¼, ¼). Values in r²SCAN, PBEsol and LDA are each relaxed again in that functional, on its own lattice, and HSE06's are single points on the r²SCAN+rVV10 structures. Energies, gaps and charges are taken on four k-points that include Γ, after a search for lower electronic states, which also tries spin in the main method, and in the others if the gap is narrow. A gap is between the last filled and the first empty level there, a defect's included. The smooth cutoff is centred at 570 eV, or 510 eV in HSE06. The cell's size and c/a are free, and it keeps its hexagonal shape. The cations are in one fixed quasi-random arrangement. VASP 6.6.1 repeated the r²SCAN+rVV10 points at (¼, ¼, ¼) and 600 eV. Coordinations are Hoppe's effective ones, with their weighted bond lengths. The dopants' and vacancies' sites aren't searched again in the reversed state, so it can differ in energy. Uniform reversal is a climbing elastic band on which the columns of atoms along c are held in step. The atoms are otherwise free. A barrier is its top over the starting state. That top wasn't tested for a second unstable direction, so a lower way may lie beside it. The polarisation is half the charge that a reversal moves along c, by Berry phases. Those phases, and the images' and the reversed state's energies, are at (¼, ¼, ¼). The steepest slope is the field along c at which the band's own path would run downhill throughout. Nothing is relaxed in a field, so it only estimates the intrinsic coercive field. Real films switch by nuclei and moving walls, at lower fields. The free path holds no atoms, and its barrier depends on the cell's size. It was searched with PET-MAD, on which its way between the saddles rests. The other methods have only the saddle that is highest in the main one.", "known_errors": ["The checks against measurements give mean differences, for r²SCAN+rVV10 unless another method is named. Our marks were set beforehand. A value's is in brackets, and changes between compositions or stresses have to be within 50% of their size, with 80% going the right way.", "The polarisation, against the remanent one of AlScN, AlBN, AlYN, AlGdN, GaScN and ZnMgO films: 7% off on 15 values (mark 10%); the changes are 37% off; 6 of 6 go the right way. This met our marks.", "The steepest slope of a uniform reversal's energy against its polarisation, in stress-free cells, against alloy films' coercive fields: 4.0 times as large on 9 values (mark 50%). This missed our marks. In clamped AlScN it's 6 times. Films switch by nuclei and moving walls.", "That slope's relative changes, against those of coercive fields: the changes are 39% off; 12 of 14 go the right way. This met our marks.", "Barriers have no measured values. Other dopants weren't checked, nor the effects of vacancies.", "VASP's r²SCAN+rVV10 differs by 1% on 6 barriers (of 228 meV per formula unit on average).", "In undoped crystals, on 24 barriers (of 409 meV per formula unit on average), the differences from the RPA are 3% for r²SCAN+rVV10, 4% for r²SCAN, 8% for PBEsol, 4% for LDA and 2% for HSE06.", "The free path is searched twice, the second time harder, and the lower sound one is kept. ", "Our DFT code warns that the Berry phases' mesh is coarse, but 2×2×4 k-points changed 7 polarisations by 0.2% at most.", "Another quasi-random arrangement of the dopants changed 12 uniform barriers by 4% on average, and 19 meV per formula unit at most."], "starting_state": {"r²SCAN+rVV10": {"a_A": 3.14, "c_A": 5.006, "c_over_a": 1.594, "mean_u": 0.3829, "least_and_most_buckling_of_a_column_A": [0.39, 0.65], "volume_per_cation_site_A3": 21.37, "by_element": {"Al": {"coordination": 4.0, "bond_A": 1.894, "bader_charge_e": 2.5}, "Ca": {"coordination": 4.0, "bond_A": 2.221, "bader_charge_e": 1.42}, "Ta": {"coordination": 4.0, "bond_A": 1.942, "bader_charge_e": 2.53}, "N": {"coordination": 3.9, "bond_A": 1.898, "bader_charge_e": -2.45}}}, "gap_eV": {"r²SCAN+rVV10": 3.08, "HSE06": 4.03}}, "uniform_reversal": {"by the layered hexagonal structure": {"motion": "Each buckled layer flattens, and buckles the other way.", "barrier_meV_per_formula_unit": {"r²SCAN+rVV10": 205.1, "r²SCAN": 214.2, "PBEsol": 170.5, "LDA": 168.5, "HSE06": 202.5, "r²SCAN+rVV10 in VASP": 202.2}, "polarisation_uC_per_cm2": {"r²SCAN+rVV10": 130.9, "r²SCAN": 130.7, "PBEsol": 129.8, "LDA": 131.8}, "steepest_slope_as_a_field_there_and_back_MV_per_cm": {"r²SCAN+rVV10": [28.0, 28.0], "r²SCAN": [28.6, 28.7], "PBEsol": [23.9, 23.9], "LDA": [24.2, 24.2]}, "reversed_state's_energy_meV_per_formula_unit": {"r²SCAN+rVV10": 1.9, "r²SCAN": 1.8, "PBEsol": 1.8, "LDA": 1.9}, "r²SCAN+rVV10": {"anions'_mean_travel_against_the_cations_A": 1.172, "effective_charge_of_an_anion_over_that_travel_e": -2.98, "images": {"charge_switched_uC_per_cm2": [0.0, 8.1, 20.4, 38.7, 64.6, 98.7, 133.2, 164.1, 197.7, 223.4, 241.5, 253.7, 261.8], "energy_meV_per_formula_unit": [0.0, 15.9, 60.1, 123.5, 181.7, 203.9, 199.8, 205.1, 182.9, 125.0, 61.9, 17.9, 1.9], "largest_force_left_eV_per_A": 0.06}}, "top": {"r²SCAN+rVV10": {"a_A": 3.302, "c_A": 4.281, "c_over_a": 1.296, "mean_u": 0.5277, "least_and_most_buckling_of_a_column_A": [-0.13, -0.08], "volume_per_cation_site_A3": 20.22, "by_element": {"Al": {"coordination": 4.3, "bond_A": 1.934, "bader_charge_e": 2.52}, "Ca": {"coordination": 4.8, "bond_A": 2.205, "bader_charge_e": 1.38}, "Ta": {"coordination": 4.6, "bond_A": 1.989, "bader_charge_e": 2.58}, "N": {"coordination": 4.3, "bond_A": 1.939, "bader_charge_e": -2.47}}}, "gap_eV": {"r²SCAN+rVV10": 2.46, "HSE06": 3.3}}}}, "lowest_free_path_found": {"search": "PET-MAD relaxed 10 paths, towards 1 reversed state. The one that was kept, by its r²SCAN+rVV10 top, began as the route by the layered hexagonal structure, taken by single columns. It has 20 high summits in PET-MAD, of which r²SCAN+rVV10 refined 2.", "barrier_meV_per_formula_unit": {"r²SCAN+rVV10": 86.3, "r²SCAN": 82.0, "PBEsol": 84.2, "LDA": 88.2, "HSE06": 82.1, "r²SCAN+rVV10 in VASP": 87.0}, "r²SCAN+rVV10": {"barrier_eV_per_cell": 4.14, "barrier_over_the_lowest_uniform_one": 0.42, "columns_at_the_top": {"under a fifth of the way": 10, "on their way": 1, "over four fifths of the way": 13}}, "top": {"r²SCAN+rVV10": {"a_A": 3.145, "c_A": 5.105, "c_over_a": 1.623, "mean_u": 0.5149, "least_and_most_buckling_of_a_column_A": [-0.68, 0.67], "volume_per_cation_site_A3": 21.86, "by_element": {"Al": {"coordination": 3.9, "bond_A": 1.889, "bader_charge_e": 2.5}, "Ca": {"coordination": 4.0, "bond_A": 2.217, "bader_charge_e": 1.44}, "Ta": {"coordination": 4.0, "bond_A": 1.938, "bader_charge_e": 2.53}, "N": {"coordination": 3.8, "bond_A": 1.893, "bader_charge_e": -2.46}}}, "gap_eV": {"r²SCAN+rVV10": 3.19, "HSE06": 4.08}}}, "changes": {"from": "AlN, stress-free", "the barrier to uniform reversal by the layered hexagonal structure, in meV per formula unit": {"r²SCAN+rVV10": -21.1, "r²SCAN": -20.6, "PBEsol": -24.0, "LDA": -25.6, "HSE06": -21.1, "methods_agree_on_the_sign": "yes"}, "the barrier on the lowest free path found, in meV per formula unit": {"r²SCAN+rVV10": -8.7, "r²SCAN": -9.4, "PBEsol": -8.3, "LDA": -7.8, "HSE06": -9.9, "methods_agree_on_the_sign": "yes"}, "the polarisation that reverses by the layered hexagonal structure, in μC/cm²": {"r²SCAN+rVV10": -4.1, "r²SCAN": -4.0, "PBEsol": -4.0, "LDA": -4.2, "methods_agree_on_the_sign": "yes"}}, "r²SCAN+rVV10_structure_at_the_top_by_the_layered_hexagonal_structure": {"cell_A": [[9.907, 0.0, 0.0], [0.0, 11.44, 0.0], [0.0, 0.0, 8.562]], "fractional_positions": {"Al": "0.0002 0.0017 0.9658; 0.1662 0.2521 0.9654; 0.0008 0.1683 0.2114; 0.1653 0.4173 0.2143; 0.9977 0.0020 0.4616; 0.1650 0.2552 0.4624; 0.0013 0.1680 0.7162; 0.1614 0.4180 0.7131; 0.9986 0.4984 0.9658; 0.1653 0.7510 0.9653; 0.0025 0.6645 0.2119; 0.1635 0.9160 0.2124; 0.9982 0.4993 0.4613; 0.1608 0.7478 0.4621; 0.0026 0.6629 0.7151; 0.1610 0.9155 0.7143; 0.3305 0.9997 0.9647; 0.5015 0.2447 0.9674; 0.3314 0.1686 0.2117; 0.4971 0.4147 0.2143; 0.5017 0.2509 0.4594; 0.3316 0.1658 0.7152; 0.3293 0.5028 0.9647; 0.4970 0.7503 0.9516; 0.3287 0.6666 0.2155; 0.5001 0.9186 0.2104; 0.3302 0.5012 0.4619; 0.4994 0.7488 0.4777; 0.3256 0.6691 0.7120; 0.5033 0.9185 0.7161; 0.6692 0.9986 0.9662; 0.8327 0.2483 0.9633; 0.6683 0.1652 0.2140; 0.8368 0.4118 0.2152; 0.6704 0.9981 0.4610; 0.8342 0.2470 0.4643; 0.6683 0.1609 0.7136; 0.8390 0.4146 0.7118; 0.6706 0.4977 0.9514; 0.8383 0.7534 0.9513; 0.8362 0.9208 0.2142; 0.6710 0.4968 0.4756; 0.8404 0.7545 0.4769; 0.6719 0.6694 0.7086; 0.8363 0.9213 0.7125", "Ca": "0.3321 0.0003 0.4657; 0.4952 0.4133 0.7157", "Ta": "0.6691 0.6673 0.2202", "N": "0.9995 0.0034 0.2243; 0.1641 0.2519 0.2255; 0.0015 0.1672 0.4790; 0.1624 0.4201 0.4736; 0.9986 0.0030 0.7314; 0.1651 0.2529 0.7303; 0.9994 0.1681 0.9766; 0.1645 0.4181 0.9819; 0.9977 0.5007 0.2256; 0.1639 0.7484 0.2247; 0.9979 0.6628 0.4784; 0.1424 0.9051 0.4781; 0.9981 0.4987 0.7298; 0.1629 0.7504 0.7309; 0.9971 0.6660 0.9768; 0.1615 0.9149 0.9787; 0.3328 0.9987 0.2088; 0.5018 0.2472 0.2219; 0.3321 0.1900 0.4782; 0.5031 0.4199 0.4575; 0.3301 0.9963 0.7415; 0.5026 0.2256 0.7348; 0.3301 0.1686 0.9795; 0.5024 0.4197 0.9908; 0.3303 0.5021 0.2270; 0.4972 0.7497 0.2309; 0.3315 0.6696 0.4742; 0.5222 0.9056 0.4815; 0.3094 0.5119 0.7297; 0.5008 0.7455 0.7247; 0.3341 0.6703 0.9815; 0.5034 0.9129 0.9749; 0.6678 0.9978 0.2238; 0.8345 0.2483 0.2294; 0.6678 0.1641 0.4736; 0.8349 0.4137 0.4740; 0.6717 0.9973 0.7318; 0.8324 0.2495 0.7262; 0.6710 0.1638 0.9821; 0.8326 0.4145 0.9814; 0.6718 0.4989 0.2303; 0.8396 0.7530 0.2329; 0.6709 0.6664 0.4756; 0.8350 0.9187 0.4750; 0.6890 0.5107 0.7254; 0.8363 0.7536 0.7222; 0.6696 0.6692 0.9784; 0.8355 0.9146 0.9805"}}, "run_times": ["one route's r²SCAN+rVV10 relaxations and elastic bands in our DFT code, with starts and steps from PET-MAD (96 atoms): 985 s on 8 vCPUs (Intel Xeon).", "a search for paths with PET-MAD, and its r²SCAN+rVV10 saddles in our DFT code, 2 runs (96 atoms): 3,414 to 4,913 s each on 16 vCPUs (Intel Xeon).", "r²SCAN+rVV10 single points in our DFT code, with a search for lower electronic states and Bader charges (96 atoms): 733 s on 8 vCPUs (AMD EPYC).", "the phases, bands and saddle relaxed again in r²SCAN, in our DFT code, with steps from PET-MAD (96 atoms): 323 s on 8 vCPUs (Intel Xeon).", "r²SCAN single points in our DFT code, with a search for lower electronic states (96 atoms): 220 s on 8 vCPUs (Intel Xeon).", "the phases, bands and saddle relaxed again in PBEsol, in our DFT code, with steps from PET-MAD (96 atoms): 559 s on 8 vCPUs (Intel Xeon).", "PBEsol single points in our DFT code, with a search for lower electronic states (96 atoms): 202 s on 8 vCPUs (Intel Xeon).", "the phases, bands and saddle relaxed again in LDA, in our DFT code, with steps from PET-MAD (96 atoms): 327 s on 8 vCPUs (Intel Xeon).", "LDA single points in our DFT code, with a search for lower electronic states (96 atoms): 77 s on 8 vCPUs (Intel Xeon).", "HSE06 single points in our DFT code, with a search for lower electronic states (96 atoms): 1,164 s on 16 vCPUs (Intel Xeon).", "r²SCAN+rVV10 single points in our DFT code, with a search for lower electronic states and Berry phases (96 atoms): 368 s on 8 vCPUs (Intel Xeon).", "r²SCAN single points in our DFT code, with a search for lower electronic states and Berry phases (96 atoms): 466 s on 8 vCPUs (Intel Xeon).", "PBEsol single points in our DFT code, with a search for lower electronic states and Berry phases (96 atoms): 182 s on 8 vCPUs (Intel Xeon).", "LDA single points in our DFT code, with a search for lower electronic states and Berry phases (96 atoms): 98 s on 8 vCPUs (Intel Xeon)."]}